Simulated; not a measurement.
{"formula": "Sr2Ga3Ge", "space_group": "Fmmm", "property": "Bader charges", "method": {"name": "r²SCAN, with Bader's analysis of the density", "program": "our DFT code", "known_error": "In our tests on over 100 crystals, our DFT code's and VASP's mean charges of an element differed by 0.01 e in the median, and by about 0.3 e at most, in perchlorates, where our DFT code's match a calculation with all the electrons."}, "notes": ["A Bader charge is not an oxidation state: in a salt it's usually smaller, and in an alloy it also counts how the atoms share the space.", "Our own script averages the atoms' charges, and gives any maximum of the density on a bond between two like atoms of a non-metal or metalloid to those atoms.", "Electrons between the atoms, as in an electride, count as an atom's unless the density has a maximum there."], "values": {"mean_charges_e": {"Sr": 1.38, "Ga": -0.56, "Ge": -1.07}, "mean_basin_volumes_Å3": {"Sr": 20.6, "Ga": 26.4, "Ge": 30.6}}, "structure": {"cell": {"a": 8.566, "b": 9.512, "c": 14.837}, "sites": [["Sr", "8f", 0.25, 0.25, 0.25], ["Sr", "8h", 0, 0.2436, 0], ["Ga", "8i", 0, 0, 0.3346], ["Ga", "16n", 0.2477, 0, 0.4171], ["Ge", "8i", 0, 0, 0.1672]], "relaxed_in": "r²SCAN", "starting_structure": "a calculated one from the Open Quantum Materials Database"}, "ground_state": {"method": "r²SCAN", "program": "our DFT code", "energy_above_hull_meV_per_atom": 0, "magnetic_order": "none"}, "run_times": {"this_property": ["Our DFT code, r²SCAN single point with Bader charges (12 atoms, 288 k-points): 15 s on 16 vCPUs (AMD EPYC)."]}}